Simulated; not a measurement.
{"formula": "VFeCo2", "space_group": "P4/mmm", "property": "magnetocrystalline anisotropy and orbital moments", "method": {"name": "r²SCAN with spin–orbit coupling, in the projected form, by second variation, summed by tetrahedra, without the spins' canting", "program": "dft", "known_error": "On 20 ferromagnetic metals in our tests, given their measured structures and orders, it had the measured easy direction for 16 and the anisotropy constant within a factor of two for 10, but another order can reverse its sign. r²SCAN has no unique form for spins that can tilt. On 60 random magnets with small cells, in the DFT code but with smearing, older PAW data and coarser k-meshes, the spin–orbit part in its multicollinear form, which we trust less, differed from the projected form's by a median of 21%, and had the other sign for 6."}, "notes": ["In the calculated order, spins are opposed in all of the Co–V pairs at 2.51 Å and in none of the Co–Co pairs at 2.53 Å. The real crystal's pattern can be another.", "The anisotropy field is 2K/M, the magnetic hardness is √(K/μ₀M²), and the bound on the energy product is for a coercivity as large as that field.", "The anisotropy is for 0 K, and includes the dipolar energy. We haven't tested the orbital moments against measurements.", "The remaining notes are on the crystal's structure and ground state.", "r²SCAN puts the magnetic metals Cr, Fe and Co too low in energy beside many of their compounds, so one that has been made can seem unstable, most of all where that element is among its competing phases.", "r²SCAN can give a metal moments that are too large, or that the real one lacks, and can choose the wrong order."], "structure": {"cell": {"a": 3.581, "c": 3.512}, "sites": [["V", "1a", 0, 0, 0], ["Fe", "1c", 0.5, 0.5, 0], ["Co", "2e", 0, 0.5, 0.5]], "relaxed_in": "r²SCAN", "starting_structure": "a calculated one from the Alexandria database"}, "values": {"anisotropy_constant_MJ_per_m3": 0.62, "anisotropy_energy_meV_per_magnetic_atom": 0.043, "easy_axis": "c", "direction_is_clear_of_the_k_point_error": true, "anisotropy_field_T": 2.1, "magnetic_hardness_parameter": 1.19, "bound_on_the_energy_product_kJ_per_m3": 108, "spin_magnetisation_T": 0.74, "orbital_moments_μB": {"spins along c": {"V": -0.022, "Fe": 0.047, "Co": 0.061}, "spins along a": {"V": -0.019, "Fe": 0.045, "Co": 0.054}}}, "ground_state": {"method": "r²SCAN", "program": "dft", "energy_above_hull_meV_per_atom": 147, "magnetic_order": "ferrimagnetic"}, "notes_on_the_results": {"notes": ["Spin–orbit coupling is added to the collinear state by second variation. In r²SCAN the spin moments within atomic spheres are V −1.52, Fe 2.47, Co 1.21 μB. The magnetic atoms are taken to be those of V, Fe and Co.", "The easy axis is c. Spins at right angles to it, along a, cost 0.043 meV per magnetic atom more, so K = 0.62 MJ/m³, to within about 0.02 from the k-points and how they are summed.", "In meV per magnetic atom, the energy along a less that along c is made of +0.0319 from spin–orbit coupling in second variation with smearing, −0.0031 from removing the smearing and +0.0146 from the dipolar fields between the atoms (without a sample's shape). Half the change in each element's spin–orbit energy is V −0.0019, Fe −0.0105, Co +0.0437. That splits what two elements cause together equally between them, and would add up to the first part if second order were exact.", "Orbital moments are means over a site's atoms, projected on orthogonalised (Löwdin) atomic orbitals, in second variation, and positive where parallel to the atom's spin.", "The dipolar part is summed over the spin density of the run without spin–orbit coupling. It leaves out each atom's field on itself, taking an atom to be all the points that lie nearest to it. With touching spheres as the atoms, it would be +0.0147 meV per magnetic atom, in place of +0.0146.", "In its projected form, r²SCAN sees the spin density only along the direction that is being tested, so a tilt of the spins away from that direction has no exchange field. Symmetry lets the spins cant when they lie along some of these directions. The projected form leaves out the energy of that canting, which can exceed the whole anisotropy, and reverse its sign.", "The finest k-mesh has 6,912 points. The directions' energies are summed on it by tetrahedra, which have no smearing but converge more slowly with the k-mesh. The density, the spin and orbital moments and the elements' shares have a Gaussian smearing of 0.1 eV. The PAW data and the cutoff, of 561 eV, are the defaults of the DFT code."]}, "run_times": {"this_property": ["r²SCAN single point (4 atoms, 864 k-points, spin-polarised): 16 s on 4 vCPUs (Intel Xeon).", "NumPy and SciPy, dipolar sum over the spin density: 2 s on 4 vCPUs (Intel Xeon).", "r²SCAN single point with force-theorem magnetic anisotropy, continued from the converged state (4 atoms, 864 k-points, 6,912-point k-mesh for the non-self-consistent bands, spin-polarised): 1.8 min on 4 vCPUs (Intel Xeon).", "Together these used 8.3 vCPU-minutes."]}}